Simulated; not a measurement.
{"material": "amorphous SiO₂/largely crystalline HfO₂ with an oxide layer of 50% Ca and 50% Sr", "family": "dipole layers between amorphous silica and largely crystalline hafnia", "design": {"dopant": "Sr", "codopant": "Ca", "share": 50}, "added_cations_1e14_per_cm2": {"Ca": 3.63, "Sr": 3.63}, "method": "Learned potentials made this structure. NEP89 quenched the two films, and PET-MAD relaxed them, and then, with every mass set to 25 u, melted the middle of the stack at 5000 K, held it at 3200 K for 4.5 ps, cooled it to 1400 K in 9 ps and then to 100 K, and relaxed it. r²SCAN at 500 eV (PAW, Γ point, dipole correction) then relaxed it for up to 12 steps, towards 0.12 eV/Å. Atoms tagged 0 stayed where the potentials put them, and those tagged 2 moved as one body. The undoped stacks' and crystalline oxides' values were calculated beforehand in the DFT code, with the same PAW files. A threshold shift is the vacuum step of a blank, which is the same stack with a layer of HfO₂, less this stack's.", "check_against_measurements": "This method missed its check: for six elements, differences between mean shifts were 0.32 V off, where 0.25 was allowed and predicting no change gives 0.44. That supports a large change's direction, and not its size. The other quantities are unchecked. No measured shift was compared for Ca. Measured with Sr alone, in other stacks: the most negative of five caps of unknown dose (Kirsch et al., Applied Physics Letters, 2008), whose shifts were 0.25 to 0.6 V in size (Sivasubramani et al., VLSI Symposium 2007).", "limits": "There is no silicon channel, gate metal or fixed charge, and the layer was put at the interface by hand. The potentials have no explicit long-range electrostatics. PET-MAD's energies favour large dipoles more than r²SCAN's do, so it probably exaggerates differences between layers. The slab's free faces can set its gap. The melt's height is fixed by an assumed volume for each oxide, which the added thickness mostly repeats.", "note": "This is one small glass. Its step scatters from glass to glass by 0.6 to 1.2 V, depending on the layer, so only the mean of many is a prediction. A state's shares are as the DFT code divides it among the atoms, and another division would give other shares.", "zero_of_the_shifts": "The blank only adds HfO₂ to HfO₂, which should shift nothing, yet its vacuum step lies 0.26 ± 0.05 V from that of the stack with no layer, for an unknown cause. So the zero of these shifts is unsure by about that much, and those from the blank were mostly more negative than the measured ones.", "threshold_shift_of_all_cells_V": {"mean": -1.178, "standard_error": 0.075, "cells": 127, "mean_from_the_stack_with_no_layer": -0.917}, "r2SCAN": {"vacuum_step_hafnia_less_silica_eV": -0.14, "slab_gap_eV": 3.748, "highest_filled_state_shares": {"O": 0.94, "Si": 0.0, "Hf": 0.04, "Sr": 0.01, "Ca": 0.01}, "lowest_empty_state_shares": {"O": 0.6, "Si": 0.39, "Hf": 0.0, "Sr": 0.0, "Ca": 0.0}, "threshold_shift_V": -1.126, "largest_force_left_eV_per_angstrom": 0.783, "dopants": {"Ca": {"effective_coordination_number": 5.33, "oxygen_bond_angstrom": 2.376, "share_of_its_oxygens_on_Si": 0.35, "share_of_its_oxygens_on_Hf": 0.65}, "Sr": {"effective_coordination_number": 4.62, "oxygen_bond_angstrom": 2.495, "share_of_its_oxygens_on_Si": 0.53, "share_of_its_oxygens_on_Hf": 0.47}}, "Si_O_Si_bridges": 44, "oxygens_on_one_Si": 7, "O_O_bonds": 0}, "structure_from_the_learned_potentials": {"cell_angstrom": [10.5, 10.5, 29.0], "elements": "O O Si O O O O O O Si Si O Si Si Si O O O Si O O O Si O O O Si Si O O Si O O O Si O Si O O Si O O O O O Si O Si O Si Si O O Si Si Si O O O O O Si O O O O Si Si O O O O Hf O O Hf Hf O O Hf O O O Hf O O O O O O O O O Hf O O O Hf Hf O O Hf O Hf O O Hf O Hf O Hf O O O Hf O Hf Hf O O O O O Hf Hf O Hf Hf Hf Hf O O O O O O Hf O O O O Hf O O Sr O Ca O Ca Sr Sr Sr Ca O O O Ca O O O", "tags": "0111101110000010111110111110000101101110001000100110001101101110110101012112212111112221121122221122211112222121211112222211211211111122112222221111111111111111", "positions_angstrom": [[4.499, 5.243, 8.164], [1.732, 2.416, 10.035], [5.032, 4.46, 12.078], [4.272, 8.784, 12.03], [8.562, 1.374, 13.876], [5.368, 9.921, 7.994], [8.421, 5.42, 14.095], [8.699, 0.325, 9.947], [2.684, 6.45, 9.75], [0.792, 3.009, 8.814], [7.914, 2.068, 6.54], [8.447, 5.785, 8.673], [2.76, 0.124, 5.8], [0.438, 2.083, 6.029], [8.987, 6.604, 9.999], [2.792, 8.955, 5.386], [1.574, 5.445, 11.861], [8.708, 8.202, 9.887], [1.51, 6.692, 10.83], [8.356, 6.085, 11.398], [7.208, 7.616, 13.417], [0.823, 3.657, 5.645], [2.664, 9.248, 12.352], [5.895, 1.237, 9.976], [6.548, 9.271, 10.7], [7.798, 2.349, 11.307], [1.536, 1.717, 11.515], [3.788, 9.513, 8.187], [1.086, 4.467, 8.095], [6.609, 2.054, 5.535], [2.963, 7.455, 6.217], [5.176, 7.277, 9.893], [4.731, 3.863, 5.91], [5.37, 2.894, 12.069], [4.217, 6.008, 9.553], [4.02, 1.155, 5.381], [2.179, 4.51, 13.026], [0.29, 0.074, 13.948], [2.663, 9.112, 13.915], [8.201, 5.135, 7.216], [9.337, 1.757, 5.787], [6.716, 5.608, 6.647], [10.306, 1.446, 11.687], [8.079, 3.522, 7.244], [2.84, 0.066, 7.419], [6.01, 0.874, 8.409], [4.579, 4.865, 10.618], [5.057, 2.26, 6.067], [9.622, 5.495, 6.446], [9.081, 1.801, 10.508], [6.27, 1.643, 11.523], [3.342, 8.028, 7.694], [1.396, 0.926, 5.339], [5.08, 5.308, 6.635], [9.522, 0.396, 13.088], [7.646, 6.181, 12.897], [7.493, 1.018, 7.73], [2.264, 0.301, 11.756], [6.286, 5.216, 12.714], [1.676, 6.366, 6.234], [3.806, 4.721, 13.115], [5.02, 8.74, 10.586], [9.794, 2.888, 9.55], [4.261, 6.503, 5.836], [3.796, 9.518, 9.795], [1.698, 8.145, 11.559], [0.707, 5.04, 6.583], [8.168, 9.466, 10.72], [0.707, 1.94, 7.611], [1.872, 2.886, 12.613], [5.08, 1.998, 7.68], [6.139, 0.562, 12.644], [9.049, 4.582, 22.122], [5.544, 10.156, 19.955], [0.292, 4.387, 17.999], [3.798, 1.995, 23.227], [7.298, 1.996, 23.229], [8.795, 8.925, 16.2], [5.546, 5.944, 23.602], [2.358, 8.774, 18.217], [2.176, 10.051, 20.035], [5.537, 5.158, 19.836], [7.113, 7.636, 18.202], [9.017, 8.684, 18.247], [0.294, 8.719, 21.846], [9.05, 3.14, 23.651], [3.797, 8.718, 21.843], [1.961, 2.484, 16.42], [3.967, 2.389, 18.098], [3.801, 5.996, 21.643], [3.646, 4.96, 17.864], [2.287, 7.876, 16.534], [7.292, 8.717, 21.844], [9.042, 9.831, 22.129], [7.295, 5.998, 21.643], [9.043, 0.696, 23.601], [2.047, 4.784, 19.977], [0.167, 6.056, 19.351], [5.545, 9.834, 22.132], [7.302, 3.468, 21.835], [2.046, 3.137, 23.645], [0.343, 0.646, 19.565], [5.76, 10.47, 15.907], [5.594, 3.621, 18.073], [8.975, 4.758, 19.917], [0.298, 5.998, 21.642], [5.55, 4.584, 22.12], [5.546, 0.699, 23.608], [0.294, 7.241, 23.232], [9.047, 10.052, 20.015], [3.796, 7.242, 23.232], [5.389, 3.479, 16.095], [9.041, 8.386, 23.656], [4.25, 7.783, 18.596], [8.899, 3.526, 17.977], [9.08, 7.325, 19.905], [7.439, 6.15, 19.518], [0.296, 1.995, 23.226], [2.045, 5.942, 23.598], [3.8, 3.466, 21.834], [2.046, 0.696, 23.599], [0.293, 0.747, 21.642], [8.849, 9.696, 12.194], [7.238, 0.964, 19.541], [7.292, 7.242, 23.233], [10.052, 6.997, 17.66], [2.137, 3.462, 18.091], [2.045, 9.829, 22.127], [5.611, 9.046, 17.446], [3.625, 6.124, 19.53], [1.844, 7.252, 19.456], [7.358, 4.93, 17.836], [1.861, 1.987, 19.421], [7.362, 10.131, 18.049], [3.803, 0.747, 21.644], [2.045, 8.385, 23.654], [3.924, 0.959, 19.559], [0.417, 9.762, 18.063], [7.293, 0.748, 21.645], [0.298, 3.467, 21.831], [5.543, 8.389, 23.661], [2.049, 4.581, 22.12], [9.046, 5.944, 23.6], [5.548, 3.142, 23.647], [0.528, 8.465, 15.134], [5.551, 7.755, 15.93], [5.675, 9.215, 13.964], [3.8, 10.248, 17.83], [7.946, 0.618, 16.101], [7.166, 3.341, 14.423], [0.337, 2.733, 14.824], [3.685, 6.126, 15.664], [7.704, 6.94, 15.841], [7.144, 2.298, 17.951], [0.107, 6.526, 10.052], [9.325, 1.94, 19.162], [4.019, 1.47, 16.066], [1.621, 4.839, 14.454], [8.941, 2.897, 16.148], [5.6, 2.216, 19.866]]}, "structure_after_r2SCAN": {"cell_angstrom": [10.5, 10.5, 29.0], "elements": "O O Si O O O O O O Si Si O Si Si Si O O O Si O O O Si O O O Si Si O O Si O O O Si O Si O O Si O O O O O Si O Si O Si Si O O Si Si Si O O O O O Si O O O O Si Si O O O O Hf O O Hf Hf O O Hf O O O Hf O O O O O O O O O Hf O O O Hf Hf O O Hf O Hf O O Hf O Hf O Hf O O O Hf O Hf Hf O O O O O Hf Hf O Hf Hf Hf Hf O O O O O O Hf O O O O Hf O O Sr O Ca O Ca Sr Sr Sr Ca O O O Ca O O O", "tags": "0111101110000010111110111110000101101110001000100110001101101110110101012112212111112221121122221122211112222121211112222211211211111122112222221111111111111111", "positions_angstrom": [[4.499, 5.243, 8.164], [1.781, 2.422, 9.99], [4.956, 4.344, 12.012], [4.178, 8.684, 12.033], [9.07, 0.88, 13.908], [5.368, 9.921, 7.994], [8.366, 5.026, 13.902], [8.614, 0.282, 9.944], [2.644, 6.508, 9.711], [0.792, 3.009, 8.814], [7.914, 2.068, 6.54], [8.447, 5.785, 8.673], [2.76, 0.124, 5.8], [0.438, 2.083, 6.029], [8.981, 6.632, 9.962], [2.792, 8.955, 5.386], [1.537, 5.397, 11.737], [8.534, 8.166, 9.712], [1.513, 6.744, 10.838], [8.41, 6.04, 11.351], [7.249, 7.341, 13.441], [0.823, 3.657, 5.645], [2.585, 9.344, 12.538], [5.93, 1.2, 9.98], [6.453, 9.221, 10.717], [7.856, 2.311, 11.353], [1.561, 1.69, 11.445], [3.788, 9.513, 8.187], [1.086, 4.467, 8.095], [6.609, 2.054, 5.535], [2.963, 7.455, 6.217], [5.153, 7.184, 9.942], [4.731, 3.863, 5.91], [5.339, 2.786, 11.999], [4.157, 5.961, 9.558], [4.02, 1.155, 5.381], [2.117, 4.479, 12.922], [0.666, -0.8, 13.366], [3.159, 9.592, 14.009], [8.201, 5.135, 7.216], [9.337, 1.757, 5.787], [6.716, 5.608, 6.647], [10.398, 1.235, 11.568], [8.079, 3.522, 7.244], [2.84, 0.066, 7.419], [6.01, 0.874, 8.409], [4.37, 4.748, 10.587], [5.057, 2.26, 6.067], [9.622, 5.495, 6.446], [9.111, 1.707, 10.534], [6.331, 1.577, 11.515], [3.342, 8.028, 7.694], [1.396, 0.926, 5.339], [5.08, 5.308, 6.635], [9.818, -0.1, 12.925], [7.635, 5.957, 12.806], [7.493, 1.018, 7.73], [2.373, 0.336, 11.704], [6.22, 5.157, 12.503], [1.676, 6.366, 6.234], [3.751, 4.586, 13.096], [4.932, 8.654, 10.62], [9.817, 2.819, 9.582], [4.261, 6.503, 5.836], [3.777, 9.48, 9.783], [1.767, 8.061, 11.755], [0.707, 5.04, 6.583], [8.072, 9.386, 10.64], [0.707, 1.94, 7.611], [1.762, 2.866, 12.564], [5.08, 1.998, 7.68], [6.328, 0.558, 12.7], [8.969, 4.013, 21.898], [5.456, 9.592, 19.666], [0.209, 3.867, 17.726], [3.718, 1.426, 23.003], [7.218, 1.427, 23.005], [8.687, 8.371, 16.039], [5.467, 5.375, 23.378], [2.229, 8.248, 17.971], [2.072, 9.5, 19.811], [5.453, 4.631, 19.593], [7.007, 7.176, 18.066], [8.954, 8.169, 18.078], [0.214, 8.149, 21.622], [8.97, 2.571, 23.427], [3.717, 8.149, 21.619], [1.869, 2.119, 16.106], [3.928, 1.879, 17.771], [3.721, 5.427, 21.42], [3.529, 4.456, 17.684], [2.152, 7.433, 16.252], [7.212, 8.148, 21.62], [8.962, 9.261, 21.905], [7.215, 5.429, 21.42], [8.963, 0.127, 23.378], [1.946, 4.241, 19.741], [0.108, 5.515, 19.11], [5.465, 9.265, 21.908], [7.222, 2.898, 21.612], [1.966, 2.568, 23.421], [0.264, 0.102, 19.367], [5.738, 10.116, 15.859], [5.487, 3.215, 17.81], [8.906, 4.216, 19.71], [0.218, 5.429, 21.418], [5.47, 4.015, 21.896], [5.466, 0.13, 23.384], [0.214, 6.672, 23.008], [9.004, 9.487, 19.816], [3.716, 6.673, 23.008], [5.431, 3.54, 15.879], [8.962, 7.817, 23.432], [4.132, 7.248, 18.347], [8.79, 3.022, 17.844], [9.032, 6.772, 19.674], [7.351, 5.648, 19.328], [0.216, 1.426, 23.002], [1.965, 5.373, 23.374], [3.72, 2.897, 21.61], [1.966, 0.126, 23.375], [0.214, 0.178, 21.419], [8.865, 9.423, 12.05], [7.126, 0.488, 19.352], [7.212, 6.673, 23.009], [10.068, 6.508, 17.438], [2.09, 2.936, 17.853], [1.965, 9.26, 21.903], [5.54, 8.644, 17.344], [3.528, 5.625, 19.338], [1.762, 6.725, 19.247], [7.336, 4.499, 17.652], [1.808, 1.436, 19.135], [7.36, 9.667, 17.88], [3.723, 0.178, 21.421], [1.965, 7.816, 23.431], [3.827, 0.463, 19.326], [0.323, 9.281, 17.838], [7.213, 0.179, 21.422], [0.218, 2.898, 21.608], [5.463, 7.82, 23.437], [1.969, 4.012, 21.896], [8.966, 5.375, 23.376], [5.468, 2.573, 23.423], [0.227, 7.546, 14.992], [5.448, 7.421, 15.78], [5.597, 8.968, 13.927], [3.654, 9.723, 17.625], [7.982, 0.12, 15.966], [7.128, 2.867, 14.299], [0.191, 2.858, 14.772], [3.738, 5.691, 15.581], [7.462, 6.43, 15.769], [7.019, 1.867, 17.793], [0.1, 6.708, 10.058], [9.228, 1.391, 18.956], [3.65, 0.644, 15.773], [1.504, 4.896, 14.331], [8.791, 2.458, 15.992], [5.457, 1.661, 19.705]]}, "run_times": ["melt and quench of 2 cells with the learned potential PET-MAD, 64 runs (160 atoms): 1,929 to 5,325 s each on 4 vCPUs (AMD EPYC, Intel Xeon).", "r²SCAN relaxation, 127 runs (160 atoms): 106 to 887 s each on 16 vCPUs (AMD EPYC, Intel Xeon).", "HSE06 single point, 4 runs (160 atoms): 398 to 723 s each on 16 vCPUs (AMD EPYC, Intel Xeon)."]}